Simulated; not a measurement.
{"formula": "Ce4S3Cl", "space_group": "Cmmm", "property": "band gap", "method": {"name": "HSE06, without phonons or spin–orbit coupling", "program": "dft", "known_error": "In our tests HSE06 left no gap in two magnets that are measured to have one of about 1 eV or more."}, "notes": ["The calculation keeps the crystal's symmetry, so it could miss a gap that needs orbitals or charges to order, or atoms to pair.", "The remaining notes are on the crystal's structure and ground state.", "r²SCAN leaves the 4f electron of trivalent Ce at the Fermi level, which can make an insulator a metal. A partly filled 4f shell has several states in r²SCAN, and a calculation can end in one that is up to 0.1 eV per atom above the lowest.", "r²SCAN can give a metal moments that are too large, or that the real one lacks, and can choose the wrong order."], "caution": "The crystal's structure or ground state is in some doubt; see the notes after the results.", "values": {"band_gap_eV": 0.0}, "structure": {"cell": {"a": 8.181, "b": 11.617, "c": 4.112}, "sites": [["Ce", "4g", 0.2636, 0, 0], ["Ce", "4j", 0, 0.2566, 0.5], ["S", "2c", 0.5, 0, 0.5], ["S", "4e", 0.25, 0.25, 0], ["Cl", "2d", 0, 0, 0.5]], "relaxed_in": "r²SCAN", "starting_structure": "a calculated one from the Alexandria database"}, "ground_state": {"method": "r²SCAN", "program": "dft", "energy_above_hull_meV_per_atom": 17, "band_gap_eV": 0.0, "magnetic_order": "ferromagnetic", "kind_of_order_is_decided_in_this_method": false}, "notes_on_the_results": {"notes": ["Neither spin has a gap at the Fermi level in HSE06.", "The remaining notes are on the crystal's structure and ground state.", "The magnetic order is undecided, since the lowest states are too close to rank with confidence.", "A distortion to a lower symmetry strains the crystal by up to 0.4%, which is averaged out in the structure that is given."]}, "run_times": {"this_property": ["HSE06 single point with band energies, 2 runs (8 atoms, 84 k-points, bands at 14 k-points, spin-polarised): 15 to 43 min each on 16 vCPUs.", "PBEsol+U single point, 2 runs (8 atoms, 12 k-points, spin-polarised): 19 s to 2.5 min each on 4 vCPUs (Intel Xeon).", "PBEsol+U search for the lowest filling of the orbitals (8 atoms, 12 k-points, spin-polarised, light settings): 52 s on 4 vCPUs (Intel Xeon).", "Together these used 16 vCPU-hours."]}}